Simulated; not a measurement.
{"formula": "LaPtPO", "space_group": "P4/nmm", "property": "orbital make-up of the electronic states", "method": {"name": "r²SCAN, with Löwdin's projections of the states", "program": "our DFT code", "known_error": "In our tests on 61 crystals, our DFT code and VASP agreed within 0.05 eV on a centre and 1 point on a share nine times in ten, but another choice of orbitals often changes a share by 10 to 60% of itself, and typically moves a centre by 0.1 eV, or by 0.3 for an early metal's d and 0.7 for a metal's p."}, "notes": ["Our DFT code projects the states on free atoms' orbitals, made orthogonal by Löwdin's method, and our own script averages over energy, so counts and shares are approximate.", "A shell's centre is the mean energy of the middle 80% of its filled states, over all its element's atoms, and its marks are the means around their 10% and 90% points. Its count includes its share of the bonds, so a formally empty shell has one too.", "What a shell has below the lowest energy that is counted, as in the 2s bands of N, O and F, is left out, so its count can be short.", "Energies are from the Fermi level, and states are counted down to −12 eV. A shell may have gaps between its marks, so its centre is a mean and needn't be a level. Weight in a distant band can pull a mark far out, and the centre too.", "Densities of states are of both spins, and are converged to about 5%, except beside narrow peaks and in dips. Those at the Fermi level are averaged over about 0.1 eV, so beside a steep edge they take in its tail.", "The rest of the states lies in shells that aren't named, such as most elements' outer s, or in no orbital, as between the atoms. Most metals' empty p shells aren't projected on, so their neighbours' counts and shares take in part of that weight.", "The d shell of La is wide enough to take in part of the neighbours' states, so its weight in the filled states and at the Fermi level can be too high.", "The f shell of La is empty in the free atom, so its count is mixed in from other states, and its weight in the filled states and at the Fermi level depends much on the projection.", "These states are calculated without spin–orbit coupling, which would split Pt 5d."], "structure": {"origin_choice": 2, "cell": {"a": 4.211, "c": 8.164}, "sites": [["La", "2c", 0.25, 0.25, 0.3585], ["Pt", "2a", 0.75, 0.25, 0], ["P", "2c", 0.25, 0.25, 0.8583], ["O", "2b", 0.75, 0.25, 0.5]], "relaxed_in": "r²SCAN", "starting_structure": "a calculated one from the Open Quantum Materials Database"}, "values": {"filled_shells": {"La 5d": {"electrons_per_atom": 1.4, "centre_eV": -4.27, "lower_mark_eV": -5.7, "upper_mark_eV": -1.4}, "La 4f": {"electrons_per_atom": 0.2, "centre_eV": -3.46, "lower_mark_eV": -4.8, "upper_mark_eV": -0.7}, "Pt 5d": {"electrons_per_atom": 8.7, "centre_eV": -4.39, "lower_mark_eV": -6.6, "upper_mark_eV": -1.6}, "P 3p": {"electrons_per_atom": 3.5, "centre_eV": -4.66, "lower_mark_eV": -7.2, "upper_mark_eV": -0.8}, "O 2p": {"electrons_per_atom": 4.7, "centre_eV": -4.17, "lower_mark_eV": -4.9, "upper_mark_eV": -3.3}}, "states_at_the_fermi_level_per_eV_per_atom": 0.32, "mean_states_per_eV_per_atom_in_ranges_from_the_fermi_level": {"−1.5 to 0 eV": 0.31, "−0.3 to 0 eV": 0.31, "0 to 0.3 eV": 0.35, "0 to 1.5 eV": 0.32}, "shares_at_the_fermi_level_percent": {"P 3p": 39, "Pt 5d": 32, "La 5d": 12, "La 4f": 4, "O 2p": 3, "the rest": 10}, "states_at_the_fermi_level_per_eV_per_atom_of_its_element": {"La 5d": 0.15, "La 4f": 0.055, "Pt 5d": 0.4, "P 3p": 0.5, "O 2p": 0.033}}, "ground_state": {"method": "r²SCAN", "program": "our DFT code", "energy_above_hull_meV_per_atom": 73, "magnetic_order": "none"}, "notes_on_the_results": {"notes": ["Within 1.5 eV of the Fermi level the density of states, per eV and atom and averaged over about 0.1 eV, is highest (0.53) at −1.00 eV. It stays above half of that from −1.18 to +1.03 eV. Within 1.5 eV of the Fermi level it is lowest (0.081) at the lower end of that range."]}, "run_times": {"this_property": ["Our DFT code, r²SCAN single point with density of states (8 atoms, 405 k-points, 2,048-point k-mesh for the density of states): 17 s on 16 vCPUs (AMD EPYC)."]}}